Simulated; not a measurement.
{"formula": "SrCa2InO", "space_group": "P4/mmm", "property": "electric field gradients and quadrupole couplings", "method": {"name": "r²SCAN+rVV10", "program": "dft", "known_error": "In our tests on 74 crystals, none a known magnet or with a U, 83 quadrupole couplings lay typically 10% from the measured ones, but small ones can be far off, and in four salts with nearly degenerate d orbitals Fe's Mössbauer splittings were mostly 1.6 to 3 times too large."}, "notes": ["The gradients are for atoms at rest. Vzz is the tensor's principal value of largest size. A coupling is the size of eQVzz/h, for the isotope's tabulated quadrupole moment Q (Stone, IAEA, INDC(NDS)-0833, 2021).", "Spin–orbit coupling is left out, which can move the gradients at and beside In. In our tests it moved some heavy elements' by next to nothing, and Bi's in Bi₂Se₃ by over half."], "caution": "Some of these results are doubtful; see the notes after them.", "structure": {"cell": {"a": 4.834, "c": 5.219}, "sites": [["Sr", "1a", 0, 0, 0], ["Ca", "2e", 0, 0.5, 0.5], ["In", "1c", 0.5, 0.5, 0], ["O", "1b", 0, 0, 0.5]], "relaxed_in": "r²SCAN+rVV10", "starting_structure": "a calculated one from the Alexandria database"}, "values": {"sites": {"Sr": {"Vzz_1e21_V_per_m2": -2.47, "asymmetry": 0.0, "isotope": "87Sr", "quadrupole_coupling_size_MHz": 18.2, "highest_NQR_line_MHz": 3.04}, "Ca": {"Vzz_1e21_V_per_m2": -3.82, "asymmetry": 0.23, "isotope": "43Ca", "quadrupole_coupling_size_MHz": 3.77, "highest_NQR_line_MHz": 0.804}, "In": {"Vzz_1e21_V_per_m2": -7.74, "asymmetry": 0.0, "Vzz_axis": "along c", "isotope": "115In", "quadrupole_coupling_size_MHz": 145, "highest_NQR_line_MHz": 24.1}, "O": {"Vzz_1e21_V_per_m2": -0.43, "asymmetry": 0.0, "isotope": "17O", "quadrupole_coupling_size_MHz": 0.266, "highest_NQR_line_MHz": 0.08}}}, "ground_state": {"method": "r²SCAN+rVV10", "program": "dft", "energy_above_hull_meV_per_atom": 36, "magnetic_order": "antiferromagnetic", "kind_of_order_is_decided_in_this_method": false}, "notes_on_the_results": {"notes": ["The run for the nuclei lost most of the crystal's weak moments, so its values aren't those of the magnetic state.", "By Löwdin's projections, In's p orbital along the axis of Vzz holds 1.03 electrons, and the two across it 0.86 each on average. These counts move charge from anions to cations, so they compare only between sites with like neighbours, and to about 0.03 electron. In our tests an imbalance of under 0.2 electron followed the gradient poorly.", "At Sr, Ca and O, a coarser mesh of k-points may change the gradient by up to a quarter, or by 0.04 × 10²¹ V/m² where it is small.", "The remaining notes are on the crystal's structure and ground state.", "The magnetic order is undecided, since the lowest states are too close to rank with confidence. Only some starts reach its moments, and DFT often gives such a metal moments that the real one lacks, so this one's may not be real."]}, "run_times": {"this_property": ["r²SCAN+rVV10 single point with electric field gradients, 2 runs (10 atoms, spin-polarised): 26 s (768 k-points) and 44 s (1,620 k-points) on 16 vCPUs (AMD EPYC).", "r²SCAN+rVV10 single point (10 atoms, 384 k-points, spin-polarised): 20 s on 16 vCPUs (AMD EPYC).", "Together these used 24 vCPU-minutes."]}}